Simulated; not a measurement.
{"formula": "Y4MnOS6", "space_group": "P6_3mc", "property": "electronic permittivity and Born charges", "method": {"name": "HSE06 perturbation theory, with the ions held, on the structure from r²SCAN, in its magnetic order", "program": "dft", "known_error": "In our tests of HSE06 on 15 magnetic insulators, beside four in which it gave no value or didn't finish, the electronic permittivity was typically 6% from the measured one, and no crystal's mean error was much over 10%, except in two compounds of Eu, whose values were 20 and 51% too high."}, "notes": ["The indices and the reflectance, at normal incidence, hold well below the gap and above the vibrations, and the polarisability is by Clausius and Mossotti's relation. A single permittivity is a mean over directions, and the single index and the reflectance follow from the mean electronic permittivity. The principal indices are listed lowest first, and the birefringence is their spread.", "Tensors have x along a and y in the plane of a and b, and a Born tensor is that of the atom at its site's listed position, with a row for each direction of the field. An element's sites are numbered in the structure's order.", "The structure's stability wasn't tested in HSE06.", "The remaining notes are on the crystal's structure and ground state.", "r²SCAN can choose the wrong magnetic order, or give one to a crystal that really has none."], "caution": "The crystal's structure or ground state is in some doubt; see the notes after the results.", "values": {"electronic_permittivity": 6.46, "refractive_index": 2.54, "principal_refractive_indices": [2.53, 2.53, 2.566], "birefringence": 0.036, "reflectance_below_the_gap": 0.19, "electronic_polarisability_Å3_per_formula_unit": 36.1, "electronic_permittivity_tensor": [[6.4, 0, 0], [0, 6.4, 0], [0, 0, 6.58]], "born_charges_e": [{"site": "Y1", "mean": 4.19, "tensor": [[4.11, 0, 0], [0, 4.11, 0], [0, 0, 4.34]]}, {"site": "Y2", "mean": 3.99, "tensor": [[4.12, -0.14, 0.31], [-0.14, 3.96, -0.18], [0.12, -0.07, 3.89]]}, {"site": "Mn", "mean": 2.33, "tensor": [[2.05, 0, 0], [0, 2.05, 0], [0, 0, 2.89]]}, {"site": "O", "mean": -3.18, "tensor": [[-3.16, 0, 0], [0, -3.16, 0], [0, 0, -3.23]]}, {"site": "S1", "mean": -2.52, "tensor": [[-2.57, 0.11, -0.29], [0.11, -2.43, 0.17], [-0.08, 0.05, -2.56]]}, {"site": "S2", "mean": -2.58, "tensor": [[-2.53, -0.02, -0.08], [-0.02, -2.55, 0.05], [-0.15, 0.09, -2.65]]}]}, "structure": {"cell": {"a": 9.089, "c": 6.547}, "sites": [["Y", "2b", "1/3", "2/3", 0], ["Y", "6c", 0.2001, 0.7999, 0.4685], ["Mn", "2a", 0, 0, 0.2978], ["O", "2b", "1/3", "2/3", 0.3418], ["S", "6c", 0.1274, 0.8726, 0.0728], ["S", "6c", 0.4663, 0.5337, 0.745]], "relaxed_in": "r²SCAN", "starting_structure": "a guess, made by putting other elements into another crystal's structure, and relaxing or resizing it with learned potentials"}, "ground_state": {"method": "r²SCAN", "program": "dft", "energy_above_hull_meV_per_atom": 53, "magnetic_order": "antiferromagnetic"}, "notes_on_the_results": {"notes": ["The remaining notes are on the crystal's structure and ground state.", "Without a U, the gap in r²SCAN of a compound with moments on an open d shell can be several times too narrow."]}, "run_times": {"this_property": ["HSE06 single point (24 atoms, 12 k-points, spin-polarised): 1.8 min on 16 vCPUs (Intel Xeon).", "HSE06 DFPT permittivity and Born charges with their ground state (24 atoms, 12 k-points, further k-points of its own for the field's response, spin-polarised): 8.1 min on 32 vCPUs (Intel Xeon).", "Together these used 4.8 vCPU-hours."]}}